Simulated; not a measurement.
{"material": "amorphous SiO₂/largely crystalline HfO₂ with an oxide layer of 50% Ca and 50% Nb, at 3.6×10¹⁴ cations/cm²", "family": "thinner and thicker dipole layers between amorphous silica and largely crystalline hafnia", "design": {"dopant": "Ca", "codopant": "Nb", "share": 50, "cations": 4}, "added_cations_1e14_per_cm2": {"Ca": 1.81, "Nb": 1.81}, "method": "Learned potentials made this structure. NEP89 quenched the two films, and PET-MAD relaxed them, and then, with every mass set to 25 u, melted the middle of the stack at 5000 K, held it at 3200 K for 4.5 ps, cooled it to 1400 K in 9 ps and then to 100 K, and relaxed it. r²SCAN at 500 eV (PAW, Γ point, dipole correction) then relaxed it for up to 12 steps, towards 0.12 eV/Å. Atoms tagged 0 stayed where the potentials put them, and those tagged 2 moved as one body. The undoped stacks' and crystalline oxides' values were calculated beforehand in the DFT code, with the same PAW files. A threshold shift is the vacuum step of a blank, which is the same stack with a layer of HfO₂, less this stack's. The blank's layer has as many cations as this one. What HSE06 adds to the blank is taken from a blank with eight. No cell was tested for whether bonds still join the silica to the hafnia.", "check_against_measurements": "At this dose the method failed its check. With La, Al and Y, mean shifts from the blank were 0.165 V off, where predicting no shift gives 0.166, though the three came out in the measured order. From the stack with no layer, which wasn't the check's zero, they were 0.05 V off. The measured values were interpolated or scaled from other doses, and the other elements and quantities are unchecked at this one. No measured shift was compared for Ca. No measured shift was compared for Nb.", "limits": "There is no silicon channel, gate metal or fixed charge, and the layer was put at the interface by hand. The potentials have no explicit long-range electrostatics. PET-MAD's energies favour large dipoles more than r²SCAN's do, so it probably exaggerates differences between layers. The slab's free faces can set its gap. The melt's height is fixed by an assumed volume for each oxide, which the added thickness mostly repeats.", "note": "This is one small glass. Its step scatters from glass to glass by 0.6 to 1.2 V, depending on the layer, so only the mean of many is a prediction. A state's shares are as the DFT code divides it among the atoms, and another division would give other shares.", "zero_of_the_shifts": "The blank only adds HfO₂ to HfO₂, which should shift nothing, yet its vacuum step lies 0.21 ± 0.05 V from that of the stack with no layer, for an unknown cause. So the zero of these shifts is unsure by about that much, and those from the blank were mostly more negative than the measured ones.", "threshold_shift_of_all_cells_V": {"mean": -0.224, "standard_error": 0.067, "cells": 128, "mean_from_the_stack_with_no_layer": -0.011}, "r2SCAN": {"vacuum_step_hafnia_less_silica_eV": -1.251, "slab_gap_eV": 3.036, "highest_filled_state_shares": {"O": 0.94, "Si": 0.04, "Hf": 0.01, "Nb": 0.0, "Ca": 0.01}, "lowest_empty_state_shares": {"O": 0.33, "Si": 0.0, "Hf": 0.07, "Nb": 0.59, "Ca": 0.0}, "threshold_shift_V": -0.631, "largest_force_left_eV_per_angstrom": 0.105, "dopants": {"Ca": {"effective_coordination_number": 3.91, "oxygen_bond_angstrom": 2.313, "share_of_its_oxygens_on_Si": 0.86, "share_of_its_oxygens_on_Hf": 0.29}, "Nb": {"effective_coordination_number": 5.03, "oxygen_bond_angstrom": 1.972, "share_of_its_oxygens_on_Si": 0.17, "share_of_its_oxygens_on_Hf": 0.92}}, "Si_O_Si_bridges": 43, "oxygens_on_one_Si": 10, "O_O_bonds": 0}, "structure_from_the_learned_potentials": {"cell_angstrom": [10.5, 10.5, 28.0], "elements": "O O Si O O O O Si O O O Si O O O Si O Si Si O O O O O O O Si O Si Si O O O Si O O Si O Si O Si O O O O Si O O Si O Si O O O O Si O O Si O O Si Si O O Si Si O Si Si O O O Hf O Hf O Hf Hf Hf Hf Hf O O O O O Hf O O O O O O O Hf O Hf O Hf O Hf O O Hf O Hf O Hf O O O Hf O O O O Hf O O O O O Hf O Hf Hf O O O Hf O Hf O O O O Hf O Hf O O O O O O Nb Nb O O Ca O O Ca O", "tags": "01110110011110011111010011011001010100000110011000001100011110110000110111122212122222121112121122212221112212111122212212121121121111112222212111111111111", "positions_angstrom": [[8.967, 6.445, 8.381], [1.542, 9.593, 12.423], [1.564, 2.765, 11.918], [5.129, 6.651, 9.991], [9.405, 0.626, 8.267], [6.893, 5.218, 11.359], [9.326, 4.96, 10.555], [9.169, 3.607, 6.512], [5.308, 5.463, 5.553], [2.199, 3.972, 12.831], [7.693, 9.322, 12.819], [6.869, 8.513, 11.695], [4.293, 5.347, 12.071], [7.286, 8.563, 8.145], [1.901, 3.538, 7.794], [1.648, 10.459, 11.123], [7.677, 0.445, 10.156], [2.004, 4.32, 9.203], [9.252, 10.441, 9.67], [2.547, 9.793, 9.911], [4.008, 9.13, 7.634], [3.59, 4.715, 9.338], [6.119, 5.39, 7.986], [0.86, 5.498, 9.054], [4.685, 0.572, 14.108], [5.918, 7.383, 12.414], [3.455, 10.267, 8.629], [8.327, 3.506, 12.561], [5.245, 1.674, 13.017], [6.698, 5.622, 6.434], [3.082, 10.198, 5.472], [10.454, 0.372, 10.687], [2.336, 0.606, 7.805], [5.499, 0.628, 15.552], [7.866, 4.524, 6.087], [0.406, 2.156, 12.832], [9.377, 0.523, 6.64], [7.292, 7.122, 6.078], [1.704, 3.716, 6.191], [3.676, 7.601, 5.338], [1.979, 0.696, 6.21], [2.413, 1.393, 11.511], [5.784, 9.38, 10.796], [3.804, 6.419, 7.518], [4.608, 0.813, 9.152], [3.682, 4.435, 13.26], [5.491, 1.36, 11.469], [8.884, 2.026, 6.188], [8.414, 7.812, 9.055], [9.402, 3.874, 8.097], [4.685, 5.792, 8.709], [0.396, 0.261, 6.063], [1.432, 3.446, 10.432], [2.045, 7.387, 16.983], [2.661, 4.949, 5.628], [9.754, 5.168, 9.002], [0.123, 4.007, 5.83], [9.027, 5.856, 13.146], [7.341, 3.467, 13.89], [3.888, 5.181, 14.658], [7.772, 7.689, 10.573], [7.172, 8.71, 6.511], [8.42, 4.993, 11.879], [4.42, 2.994, 13.234], [8.358, 9.813, 6.142], [4.127, 9.036, 6.017], [3.829, 6.07, 5.935], [2.122, 2.226, 5.635], [5.552, 6.109, 11.468], [5.896, 0.388, 10.253], [5.762, 9.239, 5.845], [9.578, 8.879, 9.344], [0.47, 1.655, 18.627], [7.284, 3.342, 17.064], [4.798, 10.182, 16.702], [3.833, 9.432, 21.127], [0.332, 5.55, 22.607], [2.08, 1.595, 22.23], [5.577, 5.968, 18.603], [7.329, 4.188, 21.137], [8.789, 5.959, 18.656], [2.082, 6.847, 22.235], [9.072, 5.598, 20.655], [7.334, 7.996, 22.662], [9.069, 0.347, 20.644], [0.331, 7.993, 22.658], [3.751, 6.986, 18.668], [0.331, 4.184, 21.132], [0.045, 7.0, 18.413], [7.272, 7.032, 18.986], [7.326, 9.846, 19.029], [5.584, 8.317, 20.846], [2.237, 4.594, 17.142], [2.08, 5.597, 20.652], [7.387, 7.257, 14.987], [0.359, 8.648, 17.238], [7.329, 2.743, 22.66], [7.331, 9.434, 21.127], [9.078, 3.071, 20.843], [5.545, 6.31, 15.245], [9.08, 8.317, 20.843], [0.33, 9.433, 21.129], [7.326, 0.301, 22.601], [0.311, 4.487, 18.922], [8.339, 9.218, 14.905], [0.408, 9.667, 18.981], [9.077, 1.597, 22.229], [5.58, 3.071, 20.846], [2.186, 0.62, 18.426], [5.583, 5.6, 20.654], [5.442, 2.171, 16.203], [9.231, 9.877, 16.938], [0.527, 3.308, 17.283], [7.3, 4.395, 18.951], [3.833, 0.298, 22.6], [2.083, 3.068, 20.84], [0.332, 2.741, 22.653], [8.992, 0.694, 18.466], [5.578, 0.348, 20.642], [3.832, 7.992, 22.658], [7.053, 1.695, 18.268], [2.082, 8.318, 20.843], [8.181, 5.388, 16.782], [5.583, 6.847, 22.24], [3.815, 9.634, 18.943], [3.853, 3.317, 17.287], [5.579, 1.594, 22.23], [6.738, 1.98, 13.575], [3.981, 1.742, 18.572], [0.323, 0.3, 22.6], [5.601, 0.313, 18.594], [5.512, 4.73, 16.875], [1.958, 5.975, 18.524], [6.979, 0.039, 15.462], [9.77, 10.336, 14.276], [2.175, 2.126, 16.781], [7.328, 5.551, 22.617], [9.08, 6.848, 22.239], [3.828, 2.74, 22.66], [3.831, 4.184, 21.134], [2.078, 0.345, 20.647], [2.011, 9.845, 16.811], [3.831, 5.55, 22.609], [5.514, 7.338, 17.065], [9.137, 2.559, 17.4], [4.076, 7.881, 15.257], [3.757, 8.317, 17.005], [9.126, 5.946, 15.116], [9.867, 7.638, 15.566], [10.411, 4.774, 15.731], [8.992, 1.1, 12.6], [3.974, 4.417, 19.005], [8.152, 3.262, 15.236], [1.42, 0.349, 14.159], [6.497, 4.812, 14.108]]}, "structure_after_r2SCAN": {"cell_angstrom": [10.5, 10.5, 28.0], "elements": "O O Si O O O O Si O O O Si O O O Si O Si Si O O O O O O O Si O Si Si O O O Si O O Si O Si O Si O O O O Si O O Si O Si O O O O Si O O Si O O Si Si O O Si Si O Si Si O O O Hf O Hf O Hf Hf Hf Hf Hf O O O O O Hf O O O O O O O Hf O Hf O Hf O Hf O O Hf O Hf O Hf O O O Hf O O O O Hf O O O O O Hf O Hf Hf O O O Hf O Hf O O O O Hf O Hf O O O O O O Nb Nb O O Ca O O Ca O", "tags": "01110110011110011111010011011001010100000110011000001100011110110000110111122212122222121112121122212221112212111122212212121121121111112222212111111111111", "positions_angstrom": [[8.967, 6.445, 8.381], [1.532, 9.527, 12.394], [1.476, 2.743, 11.894], [5.056, 6.684, 9.985], [9.405, 0.626, 8.267], [6.839, 5.205, 11.172], [9.326, 4.896, 10.52], [9.169, 3.607, 6.512], [5.308, 5.463, 5.553], [2.106, 3.966, 12.782], [7.662, 9.25, 12.764], [6.814, 8.455, 11.657], [4.248, 5.24, 12.003], [7.286, 8.563, 8.145], [1.901, 3.538, 7.794], [1.619, 10.422, 11.117], [7.655, 0.411, 10.129], [2.001, 4.314, 9.201], [9.241, 10.433, 9.663], [2.544, 9.793, 9.906], [4.008, 9.13, 7.634], [3.593, 4.699, 9.322], [6.119, 5.39, 7.986], [0.86, 5.498, 9.054], [4.66, 0.421, 13.99], [5.872, 7.312, 12.39], [3.455, 10.267, 8.629], [8.118, 3.362, 12.327], [5.17, 1.604, 12.971], [6.698, 5.622, 6.434], [3.082, 10.198, 5.472], [10.439, 0.347, 10.686], [2.336, 0.606, 7.805], [5.518, 0.447, 15.402], [7.866, 4.524, 6.087], [0.292, 2.166, 12.796], [9.377, 0.523, 6.64], [7.292, 7.122, 6.078], [1.704, 3.716, 6.191], [3.676, 7.601, 5.338], [1.979, 0.696, 6.21], [2.342, 1.364, 11.548], [5.743, 9.365, 10.792], [3.804, 6.419, 7.518], [4.608, 0.813, 9.152], [3.607, 4.356, 13.202], [5.514, 1.37, 11.432], [8.884, 2.026, 6.188], [8.414, 7.812, 9.055], [9.402, 3.874, 8.097], [4.685, 5.792, 8.709], [0.396, 0.261, 6.063], [1.412, 3.4, 10.391], [2.06, 7.207, 16.791], [2.661, 4.949, 5.628], [9.754, 5.168, 9.002], [0.123, 4.007, 5.83], [8.954, 5.655, 13.038], [7.202, 3.448, 13.696], [3.809, 5.096, 14.601], [7.737, 7.663, 10.546], [7.172, 8.71, 6.511], [8.318, 4.879, 11.745], [4.256, 2.859, 13.224], [8.358, 9.813, 6.142], [4.127, 9.036, 6.017], [3.829, 6.07, 5.935], [2.122, 2.226, 5.635], [5.487, 6.052, 11.424], [5.896, 0.367, 10.234], [5.762, 9.239, 5.845], [9.576, 8.872, 9.352], [0.427, 1.503, 18.447], [7.316, 3.215, 16.917], [4.785, 10.016, 16.539], [3.812, 9.246, 20.915], [0.311, 5.364, 22.395], [2.06, 1.409, 22.018], [5.59, 5.792, 18.396], [7.308, 4.002, 20.925], [8.816, 5.865, 18.498], [2.061, 6.661, 22.023], [9.051, 5.412, 20.443], [7.313, 7.809, 22.45], [9.048, 0.161, 20.432], [0.31, 7.807, 22.446], [3.754, 6.818, 18.485], [0.31, 3.998, 20.92], [0.086, 6.856, 18.269], [7.251, 6.881, 18.807], [7.287, 9.694, 18.808], [5.563, 8.131, 20.634], [2.22, 4.396, 16.963], [2.059, 5.411, 20.44], [7.398, 7.064, 14.848], [0.373, 8.457, 17.032], [7.308, 2.556, 22.448], [7.31, 9.247, 20.915], [9.057, 2.885, 20.631], [5.5, 6.255, 15.021], [9.06, 8.131, 20.631], [0.309, 9.246, 20.917], [7.305, 0.114, 22.389], [0.265, 4.312, 18.705], [8.374, 9.022, 14.795], [0.419, 9.505, 18.767], [9.056, 1.411, 22.017], [5.559, 2.885, 20.634], [2.145, 0.444, 18.225], [5.562, 5.413, 20.442], [5.481, 1.959, 16.12], [9.197, 9.638, 16.785], [0.507, 3.11, 17.074], [7.314, 4.239, 18.759], [3.812, 0.112, 22.388], [2.062, 2.882, 20.628], [0.311, 2.555, 22.441], [8.968, 0.504, 18.253], [5.558, 0.162, 20.43], [3.811, 7.806, 22.446], [7.096, 1.59, 18.173], [2.061, 8.132, 20.631], [8.232, 5.246, 16.683], [5.562, 6.66, 22.028], [3.792, 9.469, 18.726], [3.846, 3.154, 17.092], [5.558, 1.407, 22.018], [6.633, 1.924, 13.619], [3.927, 1.589, 18.391], [0.302, 0.114, 22.388], [5.599, 0.226, 18.388], [5.541, 4.542, 16.682], [1.964, 5.791, 18.324], [6.99, -0.148, 15.328], [9.789, 10.184, 14.207], [2.15, 1.93, 16.568], [7.307, 5.365, 22.405], [9.059, 6.662, 22.027], [3.807, 2.554, 22.448], [3.81, 3.998, 20.922], [2.057, 0.159, 20.435], [1.979, 9.686, 16.59], [3.81, 5.364, 22.397], [5.499, 7.174, 16.875], [9.131, 2.271, 16.996], [4.083, 7.819, 15.074], [3.756, 8.16, 16.859], [9.135, 5.705, 14.981], [9.876, 7.43, 15.417], [10.451, 4.578, 15.564], [8.947, 1.011, 12.61], [3.96, 4.256, 18.794], [8.114, 3.489, 14.994], [1.441, 0.251, 14.154], [6.276, 4.733, 13.789]]}, "run_times": ["melt and quench of 2 cells with the learned potential PET-MAD, 64 runs (155 atoms): 2,238 to 5,243 s each on 4 vCPUs (AMD EPYC, Intel Xeon).", "r²SCAN relaxation, 128 runs (155 atoms): 98 to 640 s each on 16 vCPUs (AMD EPYC, Intel Xeon).", "HSE06 single point, 4 runs (155 atoms): 400 to 647 s each on 16 vCPUs (AMD EPYC)."]}